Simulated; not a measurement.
{"formula": "HfTiMoCo", "space_group": "P4mm", "property": "relaxed structure and formation energy", "method": {"name": "r²SCAN", "program": "dft", "known_error": "On magnetic metals in our tests, it missed measured formation enthalpies by 0.08 eV per atom and volumes by 2% on average. Its competing phases and elements may have used any of our builds. Put on one zero, their energies agreed within 0.13 meV per atom in nine of ten, but about one magnetic run in fifty ended in another state."}, "notes": ["A learned potential took the relaxation's first steps, and DFT finished it. No distortion of lower symmetry was looked for, except any that an order of spins or orbitals brings, so the crystal may be unstable against one.", "The values with spin–orbit coupling rest on a further run, with no atom moved and the spins started along c. All the others leave it out.", "The hull is built from a list of measured and predicted phases of these elements, in the same method. Most of those were relaxed by a learned potential and then loosely by DFT, which in a few left the potential's cell as it was.", "In our tests the cohesive energies of 22 transition metals missed by 0.4 eV per atom on average, and a compound carries its elements' errors in proportion.", "The states at the Fermi level are averaged over about 0.1 eV.", "Our list of phases has no other structure of this formula, so none was compared.", "r²SCAN puts the magnetic metals Cr, Fe and Co too low in energy beside many of their compounds, so one that has been made can seem unstable, most of all where that element is among its competing phases. In our tests, the formation energies of CoSb, Co₂P, Zr₂Co, HfCo₂, FeGe, FeSi and Cr₃Si lay about 0.1 to 0.2 eV per atom above measured ones, but those of Pt's alloys with Cr or Fe (CrPt₃, FePt, FePt₃ and Fe₃Pt) lay about as far below.", "r²SCAN can give a metal moments that are too large, or that the real one lacks, and can choose the wrong order."], "values": {"formation_energy_eV_per_atom": -0.183, "energy_above_hull_meV_per_atom": 88, "cohesive_energy_eV_per_atom": 5.53, "band_gap_eV": 0.0, "states_at_fermi_level_per_eV_per_atom": 0.8, "unenhanced_sommerfeld_coefficient_mJ_per_K2_per_mol_of_atoms": 1.89, "density_g_per_cm3": 10.01, "volume_Å3_per_atom": 15.8, "magnetic_order": "antiferromagnetic", "kind_of_order_is_decided_in_this_method": true, "net_moment_μB_per_formula_unit": 0.0, "formation_energy_with_spin_orbit_eV_per_atom": -0.187, "band_gap_with_spin_orbit_eV": 0.0, "states_at_fermi_level_with_spin_orbit_per_eV_per_atom": 0.8, "dimensions_of_bonding": 3, "is_polar": true, "nearest_neighbours_Å": {"Ti–Co": 2.69, "Ti–Mo": 2.7, "Hf–Co": 2.74}, "neighbours": {"Hf": "4 Co at 2.74 Å, 4 Mo at 2.83 Å, 2 Ti at 3.07 and 3.23 Å and 4 Hf at 3.17 Å", "Ti": "4 Co at 2.69 Å, 4 Mo at 2.70 Å, 2 Hf at 3.07 and 3.23 Å and 4 Ti at 3.17 Å", "Mo": "4 Ti at 2.70 Å, 4 Hf at 2.83 Å, 1 Co at 3.00 Å and 4 Mo at 3.17 Å", "Co": "4 Ti at 2.69 Å, 4 Hf at 2.74 Å, 1 Mo at 3.00 Å and 4 Co at 3.17 Å"}, "lowest_mixture_of_other_formulas": [{"formula": "TiCo", "space_group": "Pm-3m", "share_of_atoms": 0.463, "formation_energy_eV_per_atom": -0.408, "structure_is_from": "the Materials Project"}, {"formula": "Hf9Mo4Co", "space_group": "P6_3/mmc", "share_of_atoms": 0.259, "formation_energy_eV_per_atom": -0.148, "structure_is_from": "the Materials Project"}, {"formula": "HfMo2", "space_group": "Fd-3m", "share_of_atoms": 0.25, "formation_energy_eV_per_atom": -0.166, "structure_is_from": "the Materials Project"}, {"formula": "Ti2Mo", "space_group": "C2/m", "share_of_atoms": 0.028, "formation_energy_eV_per_atom": -0.087, "structure_is_by_analogy": true}], "energy_above_that_mixture_meV_per_atom": 88}, "structure": {"cell": {"a": 3.168, "c": 6.3}, "sites": [["Hf", "1a", 0, 0, 0], ["Ti", "1a", 0, 0, 0.4872], ["Mo", "1b", 0.5, 0.5, 0.7259], ["Co", "1b", 0.5, 0.5, 0.2499]], "relaxed_in": "r²SCAN", "before_relaxation": {"source": "a calculated one from the Alexandria database", "space_group": "P4mm", "cell": {"a": 3.168, "c": 6.304}, "sites": [["Hf", "1a", 0, 0, 0], ["Ti", "1a", 0, 0, 0.484], ["Mo", "1b", 0.5, 0.5, 0.7232], ["Co", "1b", 0.5, 0.5, 0.247]]}}, "notes_on_the_results": {"notes": ["The formation energy is relative to hcp Hf, ω-Ti (lower in r²SCAN than its usual form), bcc Mo and ferromagnetic fcc Co (lower in r²SCAN than its usual form)."]}, "run_times": {"relaxation_and_ground_state": ["The learned potential PET-OMat, first guess at the structure, which DFT may not use (4 atoms): 8 s on 4 vCPUs (Intel Xeon).", "r²SCAN single point, 10 runs: from 13 s (4 atoms, 486 k-points, light settings) to 62 s (8 atoms, 256 k-points, spin-polarised, light settings) on 4 vCPUs (Intel Xeon), summing to 6.2 min.", "r²SCAN single point, 2 runs (spin-polarised): 12 s (16 atoms, 128 k-points, light settings) and 29 s (8 atoms, 1,734 k-points) on 16 vCPUs.", "r²SCAN relaxation (4 atoms, 576 k-points, spin-polarised, 5 steps): 35 s on 4 vCPUs (Intel Xeon).", "r²SCAN relaxation, 3 runs (spin-polarised): from 29 s (8 atoms, 1,734 k-points, 4 steps) to 37 s (4 atoms, 3,468 k-points, 6 steps) on 16 vCPUs, summing to 1.7 min.", "r²SCAN single point with band energies (8 atoms, 1,734 k-points, bands at 198 k-points, spin-polarised): 64 s on 16 vCPUs (Intel Xeon).", "r²SCAN single point with density of states (8 atoms, 243 k-points, 1,944-point k-mesh for the density of states, spin-polarised): 10 s on 16 vCPUs (AMD EPYC).", "r²SCAN+SOC single point with density of states (8 atoms, 243 k-points, 1,944-point k-mesh for the density of states): 28 s on 16 vCPUs (AMD EPYC).", "Together these used 93 vCPU-minutes."]}}